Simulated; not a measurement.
{"formula": "Co4InO8", "space_group": "C2/m", "property": "a calculation that gave no result", "of": {"calculation": "magnetocrystalline anisotropy", "settings": {"functional": "r2SCAN", "self-consistent": false}}, "method": {"name": "magnetocrystalline anisotropy, for the crystal as relaxed in r²SCAN+U (U = 2.3 eV on Co)", "program": "dft"}, "notes": ["The remaining notes are on the crystal's structure and ground state.", "In our tests on oxides, the gap in r²SCAN with a U missed measured ones by 0.5 eV on average, and was about as often too wide as too narrow.", "r²SCAN+U can choose the wrong magnetic order, or give one to a crystal that really has none.", "With a U, an order of the d orbitals can distort a crystal far more than it really does."], "structure": {"cell": {"a": 9.66, "b": 5.634, "c": 6.086, "beta": 122.88}, "sites": [["Co", "2a", 0, 0, 0], ["Co", "2b", 0, 0.5, 0], ["Co", "4e", 0.25, 0.25, 0], ["In", "2c", 0, 0, 0.5], ["O", "4i", 0.2258, 0, 0.1833], ["O", "4i", 0.2608, 0, 0.8015], ["O", "8j", 0.0164, 0.2423, 0.8014]], "relaxed_in": "r²SCAN+U (U = 2.3 eV on Co)", "starting_structure": "a calculated one from the Alexandria database"}, "ground_state": {"method": "r²SCAN+U", "program": "dft", "energy_above_hull_meV_per_atom": 115, "magnetic_order": "antiferromagnetic"}, "notes_on_the_results": {"notes": ["The anisotropy is not settled, since r²SCAN loses the gap that the crystal has in its ground state; and since the spins' response to spin–orbit coupling could not be solved in second variation. The finest k-mesh has 168 points, with a smearing of 0.1 eV.", "The remaining notes are on the crystal's structure and ground state.", "The crystal's relaxation began in space group R-3m with 13 atoms in the primitive cell, and didn't keep that symmetry."]}, "run_times": {"this_calculation": ["r²SCAN single point with force-theorem magnetic anisotropy, stopped by an error (26 atoms, 32 k-points, spin-polarised): 5.0 min on 16 vCPUs (AMD EPYC).", "r²SCAN single point, 3 runs (26 atoms, spin-polarised): from 94 s to 4.6 min (both of those: 32 k-points) on 16 vCPUs (AMD EPYC), summing to 11 min.", "r²SCAN single point (26 atoms, 168 k-points, spin-polarised): 12 min on 32 vCPUs (AMD EPYC).", "pymatgen, Ewald sums of magnetic dipoles: 2 s on 4 vCPUs (AMD EPYC).", "Together these used 11 vCPU-hours."]}}